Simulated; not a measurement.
{"formula": "LaYC", "space_group": "P3m1", "property": "one free layer's structure and bands, and the energy to peel it off the crystal", "method": {"name": "r²SCAN+rVV10", "program": "dft", "known_error": "Layers with moments or a Hubbard U are all but untested against measurement, and in our tests of r²SCAN+rVV10 on others its exfoliation energies lay within the wide scatter of measurements for three crystals and 35% under the one measurement for a fourth, and of gapless layers only graphene has been compared, whose work function it put 0.3 eV too low."}, "notes": ["The layer is polar, so its work functions are for its lower face and then its upper one, by the heights in its structure.", "The layer's values leave out spin–orbit coupling.", "r²SCAN can give a metal moments that the real one lacks, so the layer's may be false, and so may the bands that it has with them.", "The layer was relaxed with about 14 Å of vacuum between its images, keeping its symmetry, and wasn't tested for distortions or unstable vibrations. Its cell is converged to about 0.3% by its stress, with any steps made between relaxations in fixed cells.", "The space group and the ground state are the bulk crystal's, as are the sizes of the errors in the later notes, though their warnings about the method hold for the layer too."], "caution": "Some of these results are doubtful; see the notes after them.", "structure": {"free_layer": {"layer_group_in_its_standard_setting": "p3m1", "cell": {"a": 3.608, "b": 3.608, "gamma": 120.0}, "columns": ["element", "x", "y", "height_Å"], "atoms": [["La", 0.0, 0.0, -1.399], ["Y", 0.6667, 0.3333, 1.399], ["C", 0.3333, 0.6667, 0.169]], "relaxed_in": "r²SCAN+rVV10"}, "bulk_crystal": {"cell": {"a": 3.638, "c": 6.612}, "sites": [["La", "1a", 0, 0, 0], ["Y", "1b", "1/3", "2/3", 0.4246], ["C", "1c", "2/3", "1/3", 0.2296]], "relaxed_in": "r²SCAN+rVV10", "starting_structure": "a calculated one from the Alexandria database"}}, "values": {"exfoliation_energy_meV_per_Å2": 84.2, "exfoliation_energy_meV_per_atom": 322, "exfoliation_energy_from_a_better_stacking_meV_per_Å2": 87.8, "layer_band_gap_eV": 0.0, "layer_states_at_fermi_level_per_eV_per_atom": 0.58, "layer_work_function_eV": [3.27, 3.96], "layer_step_in_vacuum_level_eV": 0.69, "layer_magnetic_order": "ferromagnetic", "layer_net_moment_μB_per_formula_unit": 0.58, "layer_thickness_between_outermost_nuclei_Å": 2.8, "layer_strain_when_freed_percent": -0.8, "layer_spacing_in_the_crystal_Å": 6.61, "shortest_contact_between_layers_Å": 4.35}, "ground_state": {"method": "r²SCAN+rVV10", "program": "dft", "energy_above_hull_meV_per_atom": 46, "magnetic_order": "none"}, "notes_on_the_results": {"notes": ["Those differ slightly, which adds to the error of any difference between the runs, and can by itself fail a check.", "By an estimate from runs of rigid layers, the crystal would gain 3.6 meV/Å² by sliding its layers to another stacking.", "Unlike the crystal, the free layer has moments, from a start with parallel spins, which alone was tried.", "The shortest contact between the crystal's layers is La–Y, which may be partly a chemical bond, unlike those in the van der Waals crystals of our tests."]}, "run_times": {"this_property": ["r²SCAN+rVV10 single point, 4 runs (3 atoms, 2,250 k-points): 12 to 34 s each on 4 vCPUs (AMD EPYC), summing to 95 s.", "r²SCAN+rVV10 single point, 9 runs (3 atoms, 2,250 k-points): 14 to 24 s each on 16 vCPUs, summing to 2.7 min.", "r²SCAN+rVV10 single point, 5 runs (3 atoms, 225 k-points, cell with vacuum): from 13 s to 98 s (spin-polarised) on 4 vCPUs (AMD EPYC), summing to 3.9 min.", "r²SCAN+rVV10 relaxation in a fixed cell, 4 runs (3 atoms, 225 k-points, spin-polarised, cell with vacuum): from 40 s (5 steps) to 82 s (6 steps) on 16 vCPUs (AMD EPYC), summing to 3.9 min.", "r²SCAN+rVV10 single point with band energies (3 atoms, 225 k-points, bands at 138 k-points, spin-polarised, cell with vacuum): 41 s on 16 vCPUs (AMD EPYC).", "Together these used 2.3 vCPU-hours."]}}